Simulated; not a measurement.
{"formula": "FeTiO3", "space_group": "Cc", "property": "lattice thermal conductivity", "of": {"temperature_K": 300}, "method": {"name": "the phonons' Boltzmann equation with three-phonon, four-phonon and isotope scattering but none by spins, and wave-like tunnelling between branches, on forces from r²SCAN+U", "program": "The DFT code, phono3py 4.13 and FourPhonon 1.3, with our own scripts for the force constants", "known_error": "Our test against measurement left out runs that failed such a check."}, "notes": ["Those differ slightly, which adds to the error of any difference between the runs, and can by itself fail a check.", "The forces are those of the antiferromagnetic state that was calculated, at 0 K. Heat that the spins carry is left out, and so is their scattering of phonons. That scattering would lower the lattice's part, above all where the spins are disordered. In our test at 300 K, MnF₂, MnO and MnTe, and NiO and Fe₂O₃ with a U, came out at 0.7 to 1.4 times their measured conductivities, but Cr₂O₃ at 3.4 times.", "Wavevectors q are in the reciprocal axes of the conventional cell.", "The remaining notes are on the crystal's structure and ground state.", "The measured crystal that matches it was made under high pressure, and may be only metastable at normal pressure.", "A real form can lie above another if it is made at high pressure or temperature. DFT can also misrank two forms, as r²SCAN puts rutile above anatase, and hcp Co above bcc.", "In our tests on oxides, the gap in r²SCAN with a U missed measured ones by 0.5 eV on average, and was about as often too wide as too narrow.", "r²SCAN+U can choose the wrong magnetic order, or give one to a crystal that really has none.", "With a U, an order of the d orbitals can distort a crystal far more than it really does."], "caution": "Some of these results are doubtful; see the notes after them.", "structure": {"cell": {"a": 8.855, "b": 5.16, "c": 5.444, "beta": 122.16}, "sites": [["Fe", "4a", 0, 0.2461, 0], ["Ti", "4a", 0.2087, 0.2448, 0.6403], ["O", "4a", 0.1236, 0.4367, 0.833], ["O", "4a", 0.2498, 0.0687, 0.3311], ["O", "4a", 0.4432, 0.3692, 0.8179]], "relaxed_in": "r²SCAN+U (U = 2.5 eV on Fe and 1.4 eV on Ti)", "starting_structure": "a measured one from the Crystallography Open Database"}, "values": {"conductivity_W_per_m_K": null}, "ground_state": {"method": "r²SCAN+U", "program": "dft", "energy_above_hull_meV_per_atom": 25, "magnetic_order": "antiferromagnetic"}, "notes_on_the_results": {"notes": ["The conductivity isn't settled, since the fitted force constants miss the cubic forces by 30.7%, where the limit is 25%. That is a failure of the fit, which in a magnet or a metal can come of the electrons changing their state as the atoms move.", "The solution itself came to 6.37 W/(m K), as a mean over directions. That and the figures below may be far off, and count as no values. The force constants were fitted to the forces in 142 randomly displaced supercells, with Born charges found by perturbation theory with PBEsol+U, on the crystal as relaxed in that, with a U of 3.5 eV on Fe.", "By direction, the solution came to 7.32 W/(m K) along a, 6.35 along b and 6.48 along c, and its principal values are 5.31, 6.35 and 7.47. The lowest lies 15° from the normal to a and b.", "The heat capacity is 3.06 MJ/(m³ K). In displacements as large as classical thermal motion's, the cubic forces are 17% of the harmonic ones. The strongest bonds set that figure, which says little of a loosely held atom. Over all the modes, most of which carry little heat, the phonons' widths are on average 2.6% of their frequencies. Four-phonon collisions make 4% of the scattering of those that carry the heat.", "Half of the heat is carried by phonons below 81 cm⁻¹, and nine tenths below 228, in a spectrum that reaches 759. Half is carried by free paths of over 26 nm, in modes that hold 0.77% of the heat capacity. Half is carried by phonons that are faster than 3.9 km/s, and half by those that live longer than 5.8 ps. These medians follow whichever modes still carry the heat, so more scattering can raise them.", "By frequency, in steps of 50 cm⁻¹ from zero, the shares of the heat are 23, 39, 20, 4, 7, 2 and 2%, with 4% above 350. By branch, counted from the lowest at each wavevector, the first 6 carry 22, 32, 27, 1, 1 and 2%, and the other 24 together 15%.", "These are the 8 modes with the largest shares of the heat on this mesh of 990 wavevectors, each with its number of equivalent wavevectors, its frequency, speed and lifetime, and their joint share: branch 3 at q = (0, 0, 1/9), ×2, 59 cm⁻¹, 7.2 km/s, 28 ps, 3.8%; branch 3 at q = (1/5, 0, −1/9), ×2, 69 cm⁻¹, 8.1 km/s, 15 ps, 2.6%; branch 3 at q = (0, 1/11, 0), ×2, 47 cm⁻¹, 7.6 km/s, 24 ps, 2.6%; branch 2 at q = (0, 1/11, 1/9), ×4, 39 cm⁻¹, 4.0 km/s, 33 ps, 2.3%; branch 2 at q = (0, 1/11, 0), ×2, 24 cm⁻¹, 4.0 km/s, 73 ps, 2.2%; branch 3 at q = (1/5, 1/11, 0), ×4, 82 cm⁻¹, 7.3 km/s, 9.1 ps, 2.1%; branch 3 at q = (1/5, 1/11, −1/9), ×4, 80 cm⁻¹, 7.5 km/s, 8.2 ps, 2.0%; branch 3 at q = (0, 1/11, 1/9), ×4, 73 cm⁻¹, 6.9 km/s, 9.5 ps, 1.9%. The modes nearest Γ also stand for the longer waves that the mesh misses, so their shares, and those of the lowest frequencies, depend on the mesh.", "It would be 4% higher without four-phonon scattering, the same with one isotope of each element, and the same by relaxation times. Tunnelling between modes gives 9% of it, or 0.56 W/(m K), which is left out of the shares of the heat above. Our own correction for the longest sound waves, which phono3py's mesh samples poorly, gives 13% of the conductivity. In grains of 100 nm, whose walls scatter every phonon, it is 4.67 W/(m K), or 73% as much. That includes 0.56 W/(m K) of tunnelling, which was calculated again with the walls' scattering added to the modes' widths. Of the heat in those grains, tunnelling aside, half is carried below 101 cm⁻¹ and nine tenths below 255, and the lowest three branches carry 73%. With tunnelling, the conductivity within such a grain is 5.48 W/(m K) along a, 4.59 along b and 4.68 along c. Tunnelling isn't calculated again for the mean values without four-phonon scattering and with one isotope of each element, but is held at 0.56 W/(m K).", "By the fitted force constants, the lowest optical mode at Γ is 167 cm⁻¹, with 86% of its kinetic energy on Fe and 12% on Ti; and the lowest mode of the waves that double the cell, at q = (0, 0, 1/2), is 110 cm⁻¹, with 51% of its kinetic energy on Fe, 26% on Ti and 23% on O. A mode can be low because its atoms are heavy, so these shares needn't show which atom is held most loosely.", "A separate calculation of its harmonic spectrum, by frozen waves, found no imaginary mode at its own wavevectors.", "The remaining notes are on the crystal's structure and ground state.", "The crystal's relaxation began in space group R3c with 10 atoms in the primitive cell, and didn't keep that symmetry.", "The crystal lies 25 meV per atom above another structure of this formula, one from the Materials Project in space group P-1."]}, "run_times": {"this_property": ["Drawing of randomly displaced supercells: 2 s on 4 vCPUs (AMD EPYC).", "r²SCAN+U single point, 13 runs (spin-polarised): from 20 s (30 atoms, 18 k-points) to 6.2 min (50 atoms, 50 k-points) on 16 vCPUs (AMD EPYC), summing to 18 min.", "r²SCAN+U single point, 128 runs (spin-polarised): from 50 s (30 atoms, 18 k-points) to 12 min (50 atoms, 12 k-points) on 4 vCPUs, summing to 7.2 h.", "r²SCAN+U single point, with its SCF unconverged, 5 runs (spin-polarised): from 5.7 min (40 atoms, 12 k-points) to 28 min (50 atoms, 12 k-points) on 4 vCPUs, summing to 76 min.", "r²SCAN+U single point, 5 runs (spin-polarised): from 2.5 min (40 atoms, 12 k-points) to 12 min (50 atoms, 12 k-points) on 16 vCPUs (AMD EPYC), summing to 32 min.", "PBEsol+U single point, 4 runs (10 atoms, spin-polarised): from 8 s (48 k-points, light settings) to 22 s (96 k-points) on 4 vCPUs (Intel Xeon), summing to 58 s.", "PBEsol+U search for the lowest filling of the orbitals, 2 runs (10 atoms, 3×3×3 k-mesh, spin-polarised, light settings): 13 to 20 s each on 4 vCPUs (Intel Xeon).", "PBEsol+U relaxation (10 atoms, 96 k-points, spin-polarised, 9 steps): 62 s on 4 vCPUs (AMD EPYC).", "PBEsol+U relaxation (10 atoms, 384 k-points, spin-polarised, 2 steps): 25 s on 16 vCPUs (AMD EPYC).", "PBEsol+U single point with band energies, 3 runs (10 atoms, 384 k-points, spin-polarised): from 30 s (bands at 75 k-points) to 83 s (bands at 262 k-points) on 4 vCPUs, summing to 2.8 min.", "PBEsol+U DFPT permittivity and Born charges with their ground state (10 atoms, 144 k-points, 384-point k-mesh for the field's response in a reduced basis, 768-point k-mesh for the sum of the electric susceptibility, spin-polarised): 3.9 min on 16 vCPUs (Intel Xeon).", "phono3py and FourPhonon, phonon Boltzmann transport with three-phonon scattering and randomly sampled four-phonon processes, after a fit of force constants to given forces (10 atoms, 990 three-phonon q-points): 6.5 min on 16 vCPUs (AMD EPYC).", "Together these used 51 vCPU-hours."]}}